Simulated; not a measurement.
{"series": "Monolayers with V on the site of an anion", "what_changes": "the host", "about": "These values are gathered from the members' own records, and the series may have further members that aren't given here. A pair of members is compared in the methods that have both. The methods disagree on it if two put it in opposite orders, each by more than any stated margin, and it's otherwise too close to tell if one is within that margin. Signs are counted likewise. A percentage is null where the mean size is within the margin. Agreement between methods doesn't show that they're right.", "quantities": [{"quantity": "the neutral defect's formation energy, with every element from its own phase, in eV", "methods_and_checks": ["Plane-wave DFT, of single defects or pairs in free-standing monolayers, in cells of 72 to 252 sites at Γ, with no spin–orbit coupling. Each charge's lowest shape and spin was searched for, and charged cells are corrected to a lone defect. HSE06, r²SCAN+rVV10 and rev-vdW-DF2 are relaxed on their own lattices. The screened hybrid, whose exact exchange follows the sheet's screening, is a single point on HSE06's structure. X_Y is X on a site of Y, v a vacancy, ad an adatom and i an interstitial. The levels missed their lab check, by about 15% of the gap against 12 that were measured on substrates, and ordered those no better than chance. HSE06's type of doping was right in 24 of 26 cases. No formation energy was checked against a measurement."], "members": [{"member": "V_S in MoS₂", "note": "Its reservoir is a metal that HSE06 suits poorly.", "HSE06": 2.87, "r²SCAN+rVV10": 3.72, "rev-vdW-DF2": 4.04}, {"member": "V_S in WS₂", "note": "Its reservoir is a metal that HSE06 suits poorly.", "HSE06": 3.46, "r²SCAN+rVV10": 4.17, "rev-vdW-DF2": 4.42}, {"member": "V_Se in WSe₂", "note": "Its reservoir is a metal that HSE06 suits poorly.", "HSE06": 3.28, "r²SCAN+rVV10": 3.91, "rev-vdW-DF2": 4.06}, {"member": "V_Se in MoSe₂", "note": "Its reservoir is a metal that HSE06 suits poorly.", "HSE06": 2.85, "r²SCAN+rVV10": 3.65, "rev-vdW-DF2": 3.87}, {"member": "V_Te in MoTe₂", "note": "Its reservoir is a metal that HSE06 suits poorly.", "HSE06": 2.42, "r²SCAN+rVV10": 3.04, "rev-vdW-DF2": 3.21}, {"member": "V_N in h-BN", "note": "Its reservoir is a metal that HSE06 suits poorly. At the charge 0 the same atoms were 0.4 eV lower as another defect, in HSE06, which isn't counted. The defect bends or strains the whole cell, so its energies depend on the cell's size, and a substrate would change them.", "HSE06": 9.43, "r²SCAN+rVV10": 10.26, "rev-vdW-DF2": 10.33}, {"member": "V_Se in InSe", "note": "Its reservoir is a metal that HSE06 suits poorly.", "HSE06": 3.64, "r²SCAN+rVV10": 4.43, "rev-vdW-DF2": 4.61}, {"member": "V_S in HfS₂", "note": "Its reservoir is a metal that HSE06 suits poorly. A carrier spreads over the cell, so this value depends on the cell's size. In r²SCAN+rVV10 it moves by +0.20 eV from Γ to the zone's boundary.", "HSE06": 4.66, "r²SCAN+rVV10": 5.42, "rev-vdW-DF2": 5.41}, {"member": "V_Se in PtSe₂", "note": "Its reservoir is a metal that HSE06 suits poorly. The defect overlaps its images, so this value depends on the cell's size. In r²SCAN+rVV10 it moves by +0.20 eV from Γ to the zone's boundary.", "HSE06": 1.34, "r²SCAN+rVV10": 1.84, "rev-vdW-DF2": 2.09}, {"member": "V_S in SnS₂", "note": "Its reservoir is a metal that HSE06 suits poorly. At the charge 0 the same atoms were 1.3 eV lower as another defect, in HSE06, which isn't counted.", "HSE06": 1.42, "r²SCAN+rVV10": 2.48, "rev-vdW-DF2": 2.27}, {"member": "V_Se in PdSe₂", "note": "Its reservoir is a metal that HSE06 suits poorly. At the charge 0, r²SCAN+rVV10 has another shape or spin than HSE06, and rev-vdW-DF2 starts from that.", "HSE06": 1.85, "r²SCAN+rVV10": 2.32, "rev-vdW-DF2": 2.5}, {"member": "V_Se in GaSe", "note": "Its reservoir is a metal that HSE06 suits poorly. At the charge 0 the same atoms were 0.8 eV lower as another defect, in HSE06, which isn't counted.", "HSE06": 3.92, "r²SCAN+rVV10": 4.69, "rev-vdW-DF2": 4.83}], "agreement": {"margin": 0.1, "all methods": {"on_each_member's_sign": {"agree": 12, "disagree": 0}, "on_each_pair's_order": {"agree": 62, "disagree": 1, "too_close_to_tell": 3}}, "r²SCAN+rVV10 against HSE06": {"on_each_member's_sign": {"agree": 12, "disagree": 0}, "on_each_pair's_order": {"agree": 63, "disagree": 1, "too_close_to_tell": 2}, "mean_difference": 0.732, "mean_absolute_difference_as_percent_of_the_mean_size": 21.4, "mean_absolute_difference_in_changes_between_members_as_percent_of_their_mean_size": 8.7}, "rev-vdW-DF2 against HSE06": {"on_each_member's_sign": {"agree": 12, "disagree": 0}, "on_each_pair's_order": {"agree": 63, "disagree": 0, "too_close_to_tell": 3}, "mean_difference": 0.875, "mean_absolute_difference_as_percent_of_the_mean_size": 25.5, "mean_absolute_difference_in_changes_between_members_as_percent_of_their_mean_size": 7.8}}}, {"quantity": "the (+1/0) level, in eV above the middle of each method's own gap", "methods_and_checks": ["Plane-wave DFT, of single defects or pairs in free-standing monolayers, in cells of 72 to 252 sites at Γ, with no spin–orbit coupling. Each charge's lowest shape and spin was searched for, and charged cells are corrected to a lone defect. HSE06, r²SCAN+rVV10 and rev-vdW-DF2 are relaxed on their own lattices. The screened hybrid, whose exact exchange follows the sheet's screening, is a single point on HSE06's structure. X_Y is X on a site of Y, v a vacancy, ad an adatom and i an interstitial. The levels missed their lab check, by about 15% of the gap against 12 that were measured on substrates, and ordered those no better than chance. HSE06's type of doping was right in 24 of 26 cases. No formation energy was checked against a measurement."], "members": [{"member": "V_S in MoS₂", "note": "HSE06's gap is 2.22 eV.", "HSE06": -0.56, "screened hybrid": -0.55, "r²SCAN+rVV10": -0.57, "rev-vdW-DF2": -0.67}, {"member": "V_S in WS₂", "note": "HSE06's gap is 2.36 eV.", "HSE06": -0.62, "screened hybrid": -0.65, "r²SCAN+rVV10": -0.67, "rev-vdW-DF2": -0.79}, {"member": "V_Se in WSe₂", "note": "HSE06's gap is 2.08 eV.", "HSE06": -0.69, "screened hybrid": -0.71, "r²SCAN+rVV10": -0.73, "rev-vdW-DF2": -0.82}, {"member": "V_Se in MoSe₂", "note": "HSE06's gap is 1.98 eV.", "HSE06": -0.65, "screened hybrid": -0.62, "r²SCAN+rVV10": -0.62, "rev-vdW-DF2": -0.7}, {"member": "V_Te in MoTe₂", "note": "HSE06's gap is 1.57 eV. At the charge +1, r²SCAN+rVV10 has another shape or spin than HSE06, and rev-vdW-DF2 starts from that.", "HSE06": -0.63, "screened hybrid": -0.64, "r²SCAN+rVV10": -0.49, "rev-vdW-DF2": -0.18}, {"member": "V_N in h-BN", "note": "HSE06's gap is 5.67 eV. At the charge 0 the same atoms were 0.4 eV lower as another defect, in HSE06, which isn't counted.", "HSE06": -0.97, "screened hybrid": -0.69, "r²SCAN+rVV10": -1.27, "rev-vdW-DF2": -1.24}, {"member": "V_Se in InSe", "note": "HSE06's gap is 2.27 eV.", "HSE06": -0.17, "screened hybrid": -0.21, "r²SCAN+rVV10": -0.32, "rev-vdW-DF2": -0.25}, {"member": "V_S in HfS₂", "note": "HSE06's gap is 2.18 eV. A carrier spreads over the cell, so this is a shallow, band-like level whose depth is mostly set by the cell's size, above all in the screened hybrid. In r²SCAN+rVV10 it moves by +0.07 eV from Γ to the zone's boundary.", "HSE06": 0.83, "screened hybrid": 0.84, "r²SCAN+rVV10": 0.59, "rev-vdW-DF2": 0.36}, {"member": "V_Se in PtSe₂", "note": "HSE06's gap is 1.98 eV.", "HSE06": -1.04, "screened hybrid": -1.0, "r²SCAN+rVV10": -0.97, "rev-vdW-DF2": -0.79}, {"member": "V_S in SnS₂", "note": "HSE06's gap is 2.52 eV. At the charge 0 the same atoms were 1.3 eV lower as another defect, in HSE06, which isn't counted.", "HSE06": 0.05, "screened hybrid": 0.04, "r²SCAN+rVV10": 0.06}, {"member": "V_Se in PdSe₂", "note": "HSE06's gap is 2.21 eV. At the charge +1, r²SCAN+rVV10 has another shape or spin than HSE06, and rev-vdW-DF2 starts from that. At the charge 0, r²SCAN+rVV10 has another shape or spin than HSE06, and rev-vdW-DF2 starts from that.", "HSE06": -1.08, "screened hybrid": -1.07, "r²SCAN+rVV10": -1.09, "rev-vdW-DF2": -0.94}, {"member": "V_Se in GaSe", "note": "HSE06's gap is 2.85 eV. At the charge +1 the same atoms were 0.2 eV lower as another defect, in r²SCAN+rVV10's rough search, which isn't counted. At the charge 0 the same atoms were 0.8 eV lower as another defect, in HSE06, which isn't counted.", "HSE06": -0.56, "screened hybrid": -0.62, "r²SCAN+rVV10": -0.76, "rev-vdW-DF2": -0.61}], "agreement": {"margin": 0.1, "all methods": {"on_each_member's_sign": {"agree": 11, "disagree": 0, "too_close_to_tell": 1}, "on_each_pair's_order": {"agree": 40, "disagree": 2, "too_close_to_tell": 24}}, "screened hybrid against HSE06": {"on_each_member's_sign": {"agree": 11, "disagree": 0, "too_close_to_tell": 1}, "on_each_pair's_order": {"agree": 45, "disagree": 0, "too_close_to_tell": 21}, "mean_difference": 0.0175, "mean_absolute_difference_as_percent_of_the_mean_size": 7.0, "mean_absolute_difference_in_changes_between_members_as_percent_of_their_mean_size": 13.7}, "r²SCAN+rVV10 against HSE06": {"on_each_member's_sign": {"agree": 11, "disagree": 0, "too_close_to_tell": 1}, "on_each_pair's_order": {"agree": 49, "disagree": 1, "too_close_to_tell": 16}, "mean_difference": -0.0625, "mean_absolute_difference_as_percent_of_the_mean_size": 15.9, "mean_absolute_difference_in_changes_between_members_as_percent_of_their_mean_size": 27.3}, "rev-vdW-DF2 against HSE06": {"on_each_member's_sign": {"agree": 11, "disagree": 0}, "on_each_pair's_order": {"agree": 35, "disagree": 1, "too_close_to_tell": 19}, "mean_difference": -0.0445, "mean_absolute_difference_as_percent_of_the_mean_size": 27.8, "mean_absolute_difference_in_changes_between_members_as_percent_of_their_mean_size": 53.8}}}, {"quantity": "the (0/-1) level, in eV above the middle of each method's own gap", "methods_and_checks": ["Plane-wave DFT, of single defects or pairs in free-standing monolayers, in cells of 72 to 252 sites at Γ, with no spin–orbit coupling. Each charge's lowest shape and spin was searched for, and charged cells are corrected to a lone defect. HSE06, r²SCAN+rVV10 and rev-vdW-DF2 are relaxed on their own lattices. The screened hybrid, whose exact exchange follows the sheet's screening, is a single point on HSE06's structure. X_Y is X on a site of Y, v a vacancy, ad an adatom and i an interstitial. The levels missed their lab check, by about 15% of the gap against 12 that were measured on substrates, and ordered those no better than chance. HSE06's type of doping was right in 24 of 26 cases. No formation energy was checked against a measurement."], "members": [{"member": "V_S in MoS₂", "note": "HSE06's gap is 2.22 eV.", "HSE06": 0.7, "screened hybrid": 0.78, "r²SCAN+rVV10": 0.76, "rev-vdW-DF2": 0.79}, {"member": "V_S in WS₂", "note": "HSE06's gap is 2.36 eV.", "HSE06": 0.67, "screened hybrid": 0.75, "r²SCAN+rVV10": 0.77, "rev-vdW-DF2": 0.78}, {"member": "V_Se in WSe₂", "note": "HSE06's gap is 2.08 eV.", "HSE06": 0.53, "screened hybrid": 0.61, "r²SCAN+rVV10": 0.64, "rev-vdW-DF2": 0.69}, {"member": "V_Se in MoSe₂", "note": "HSE06's gap is 1.98 eV.", "HSE06": 0.52, "screened hybrid": 0.61, "r²SCAN+rVV10": 0.6, "rev-vdW-DF2": 0.66}, {"member": "V_Te in MoTe₂", "note": "HSE06's gap is 1.57 eV. At the charge -1, r²SCAN+rVV10 has another shape or spin than HSE06, and rev-vdW-DF2 starts from that.", "HSE06": 0.35, "screened hybrid": 0.48, "r²SCAN+rVV10": 0.47, "rev-vdW-DF2": 0.24}, {"member": "V_N in h-BN", "note": "HSE06's gap is 5.67 eV. At the charge 0 the same atoms were 0.4 eV lower as another defect, in HSE06, which isn't counted.", "HSE06": 1.61, "screened hybrid": 1.96, "r²SCAN+rVV10": 1.22, "rev-vdW-DF2": 1.02}, {"member": "V_Se in InSe", "note": "HSE06's gap is 2.27 eV.", "HSE06": 1.06, "screened hybrid": 1.05, "r²SCAN+rVV10": 0.9, "rev-vdW-DF2": 0.87}, {"member": "V_S in HfS₂", "note": "HSE06's gap is 2.18 eV. A carrier spreads over the cell at one of the two charges, so this value depends on the cell's size.", "HSE06": 1.5, "screened hybrid": 1.33}, {"member": "V_Se in PtSe₂", "note": "HSE06's gap is 1.98 eV.", "HSE06": 0.22, "screened hybrid": 0.44, "r²SCAN+rVV10": 0.53, "rev-vdW-DF2": 0.66}, {"member": "V_S in SnS₂", "note": "HSE06's gap is 2.52 eV. At the charge 0 the same atoms were 1.3 eV lower as another defect, in HSE06, which isn't counted. At the charge -1 the same atoms were 0.3 eV lower as another defect, in HSE06, which isn't counted.", "HSE06": 1.35, "screened hybrid": 1.3, "r²SCAN+rVV10": 1.07, "rev-vdW-DF2": 1.02}, {"member": "V_Se in PdSe₂", "note": "HSE06's gap is 2.21 eV. At the charge 0, r²SCAN+rVV10 has another shape or spin than HSE06, and rev-vdW-DF2 starts from that.", "HSE06": 0.11, "screened hybrid": 0.08, "r²SCAN+rVV10": 0.2, "rev-vdW-DF2": 0.31}, {"member": "V_Se in GaSe", "note": "HSE06's gap is 2.85 eV. At the charge 0 the same atoms were 0.8 eV lower as another defect, in HSE06, which isn't counted.", "HSE06": 0.79, "screened hybrid": 0.75, "r²SCAN+rVV10": 0.63, "rev-vdW-DF2": 0.71}], "agreement": {"margin": 0.1, "all methods": {"on_each_member's_sign": {"agree": 11, "disagree": 0, "too_close_to_tell": 1}, "on_each_pair's_order": {"agree": 49, "disagree": 2, "too_close_to_tell": 15}}, "screened hybrid against HSE06": {"on_each_member's_sign": {"agree": 11, "disagree": 0, "too_close_to_tell": 1}, "on_each_pair's_order": {"agree": 60, "disagree": 0, "too_close_to_tell": 6}, "mean_difference": 0.0608, "mean_absolute_difference_as_percent_of_the_mean_size": 14.1, "mean_absolute_difference_in_changes_between_members_as_percent_of_their_mean_size": 26.5}, "r²SCAN+rVV10 against HSE06": {"on_each_member's_sign": {"agree": 11, "disagree": 0}, "on_each_pair's_order": {"agree": 46, "disagree": 1, "too_close_to_tell": 8}, "mean_difference": -0.0109, "mean_absolute_difference_as_percent_of_the_mean_size": 23.5, "mean_absolute_difference_in_changes_between_members_as_percent_of_their_mean_size": 43.5}, "rev-vdW-DF2 against HSE06": {"on_each_member's_sign": {"agree": 11, "disagree": 0}, "on_each_pair's_order": {"agree": 39, "disagree": 1, "too_close_to_tell": 15}, "mean_difference": -0.0145, "mean_absolute_difference_as_percent_of_the_mean_size": 30.8, "mean_absolute_difference_in_changes_between_members_as_percent_of_their_mean_size": 60.6}}}]}